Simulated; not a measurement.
{"series": "Responses to fields and strains: AlN with n Mg on cation sites and n Ti on cation sites, in a cell of 48 formula units, as a film at -1% strain", "what_changes": "the number n", "about": "These values are gathered from the members' own records, and the series may have further members that aren't given here. A pair of members is compared in the methods that have both. The methods disagree on it if two put it in opposite orders, each by more than any stated margin, and it's otherwise too close to tell if one is within that margin. Signs are counted likewise. A percentage is null where the mean size is within the margin. Agreement between methods doesn't show that they're right.", "quantities": [{"quantity": "the wurtzite phase's static permittivity along c", "methods_and_checks": ["DFT, for one domain at 0 K, from structures that the learned potential PET-MAD proposed. Each functional has its own relaxations. Against measurements, the static permittivity of stress-free cells in r²SCAN+rVV10 had errors of −35 to +15% (9 values) in AlN and its alloys."], "members": [{"member": "n = 0 (Al48N48)", "r²SCAN+rVV10": 8.97, "r²SCAN": 9.0, "PBEsol": 9.59, "LDA": 9.34}, {"member": "n = 4 (Al40Mg4Ti4N48)", "r²SCAN+rVV10": 10.59, "r²SCAN": 10.62, "PBEsol": 11.39, "LDA": 11.13}, {"member": "n = 8 (Al32Mg8Ti8N48)", "r²SCAN+rVV10": 11.24, "r²SCAN": 11.27, "PBEsol": 12.12, "LDA": 11.87}], "agreement": {"margin": 0.05, "all methods": {"on_each_member's_sign": {"agree": 3, "disagree": 0}, "on_each_pair's_order": {"agree": 3, "disagree": 0}}, "r²SCAN against r²SCAN+rVV10": {"on_each_member's_sign": {"agree": 3, "disagree": 0}, "on_each_pair's_order": {"agree": 3, "disagree": 0}, "mean_difference": 0.03, "mean_absolute_difference_as_percent_of_the_mean_size": 0.3, "mean_absolute_difference_in_changes_between_members_as_percent_of_their_mean_size": 0.0}, "PBEsol against r²SCAN+rVV10": {"on_each_member's_sign": {"agree": 3, "disagree": 0}, "on_each_pair's_order": {"agree": 3, "disagree": 0}, "mean_difference": 0.767, "mean_absolute_difference_as_percent_of_the_mean_size": 7.5, "mean_absolute_difference_in_changes_between_members_as_percent_of_their_mean_size": 11.5}, "LDA against r²SCAN+rVV10": {"on_each_member's_sign": {"agree": 3, "disagree": 0}, "on_each_pair's_order": {"agree": 3, "disagree": 0}, "mean_difference": 0.513, "mean_absolute_difference_as_percent_of_the_mean_size": 5.0, "mean_absolute_difference_in_changes_between_members_as_percent_of_their_mean_size": 11.5}}}, {"quantity": "the wurtzite phase's e33, in C/m²", "methods_and_checks": ["DFT, for one domain at 0 K, from structures that the learned potential PET-MAD proposed. Each functional has its own relaxations. Against measurements, the constants e of stress-free cells in r²SCAN+rVV10 had errors of −13 to +24% (14 values) in AlN and its alloys."], "members": [{"member": "n = 0 (Al48N48)", "r²SCAN+rVV10": 1.34, "r²SCAN": 1.29, "PBEsol": 1.4, "LDA": 1.46}, {"member": "n = 4 (Al40Mg4Ti4N48)", "r²SCAN+rVV10": 1.6, "r²SCAN": 1.54, "PBEsol": 1.68, "LDA": 1.77}, {"member": "n = 8 (Al32Mg8Ti8N48)", "r²SCAN+rVV10": 1.6, "r²SCAN": 1.53, "PBEsol": 1.67, "LDA": 1.78}], "agreement": {"margin": 0.015, "all methods": {"on_each_member's_sign": {"agree": 3, "disagree": 0}, "on_each_pair's_order": {"agree": 2, "disagree": 0, "too_close_to_tell": 1}}, "r²SCAN against r²SCAN+rVV10": {"on_each_member's_sign": {"agree": 3, "disagree": 0}, "on_each_pair's_order": {"agree": 2, "disagree": 0, "too_close_to_tell": 1}, "mean_difference": -0.06, "mean_absolute_difference_as_percent_of_the_mean_size": 4.0, "mean_absolute_difference_in_changes_between_members_as_percent_of_their_mean_size": 7.7}, "PBEsol against r²SCAN+rVV10": {"on_each_member's_sign": {"agree": 3, "disagree": 0}, "on_each_pair's_order": {"agree": 2, "disagree": 0, "too_close_to_tell": 1}, "mean_difference": 0.07, "mean_absolute_difference_as_percent_of_the_mean_size": 4.6, "mean_absolute_difference_in_changes_between_members_as_percent_of_their_mean_size": 7.7}, "LDA against r²SCAN+rVV10": {"on_each_member's_sign": {"agree": 3, "disagree": 0}, "on_each_pair's_order": {"agree": 2, "disagree": 0, "too_close_to_tell": 1}, "mean_difference": 0.157, "mean_absolute_difference_as_percent_of_the_mean_size": 10.4, "mean_absolute_difference_in_changes_between_members_as_percent_of_their_mean_size": 23.1}}}, {"quantity": "the wurtzite phase's d33 with its plane clamped, in pm/V", "methods_and_checks": ["DFT, for one domain at 0 K, from structures that the learned potential PET-MAD proposed. Each functional has its own relaxations. Against measurements, the constants d of stress-free cells in r²SCAN+rVV10 had errors of −22 to +28% (9 values) in AlN and its alloys."], "members": [{"member": "n = 0 (Al48N48)", "r²SCAN+rVV10": 3.23, "r²SCAN": 3.13, "PBEsol": 3.67, "LDA": 3.65}, {"member": "n = 4 (Al40Mg4Ti4N48)", "r²SCAN+rVV10": 4.69, "r²SCAN": 4.54, "PBEsol": 5.38, "LDA": 5.42}, {"member": "n = 8 (Al32Mg8Ti8N48)", "r²SCAN+rVV10": 5.54, "r²SCAN": 5.29, "PBEsol": 6.31, "LDA": 6.51}], "agreement": {"margin": 0.05, "all methods": {"on_each_member's_sign": {"agree": 3, "disagree": 0}, "on_each_pair's_order": {"agree": 3, "disagree": 0}}, "r²SCAN against r²SCAN+rVV10": {"on_each_member's_sign": {"agree": 3, "disagree": 0}, "on_each_pair's_order": {"agree": 3, "disagree": 0}, "mean_difference": -0.167, "mean_absolute_difference_as_percent_of_the_mean_size": 3.7, "mean_absolute_difference_in_changes_between_members_as_percent_of_their_mean_size": 6.5}, "PBEsol against r²SCAN+rVV10": {"on_each_member's_sign": {"agree": 3, "disagree": 0}, "on_each_pair's_order": {"agree": 3, "disagree": 0}, "mean_difference": 0.633, "mean_absolute_difference_as_percent_of_the_mean_size": 14.1, "mean_absolute_difference_in_changes_between_members_as_percent_of_their_mean_size": 14.3}, "LDA against r²SCAN+rVV10": {"on_each_member's_sign": {"agree": 3, "disagree": 0}, "on_each_pair's_order": {"agree": 3, "disagree": 0}, "mean_difference": 0.707, "mean_absolute_difference_as_percent_of_the_mean_size": 15.8, "mean_absolute_difference_in_changes_between_members_as_percent_of_their_mean_size": 23.8}}}, {"quantity": "the wurtzite phase's thickness coupling kt², in %", "methods_and_checks": ["DFT, for one domain at 0 K, from structures that the learned potential PET-MAD proposed. Each functional has its own relaxations. Against measurements, the coupling of stress-free cells in r²SCAN+rVV10 had errors of −4 to +94% (7 values) in AlN and its alloys."], "members": [{"member": "n = 0 (Al48N48)", "r²SCAN+rVV10": 5.2, "r²SCAN": 4.8, "PBEsol": 5.7, "LDA": 6.1}, {"member": "n = 4 (Al40Mg4Ti4N48)", "r²SCAN+rVV10": 7.4, "r²SCAN": 6.9, "PBEsol": 8.2, "LDA": 8.9}, {"member": "n = 8 (Al32Mg8Ti8N48)", "r²SCAN+rVV10": 8.2, "r²SCAN": 7.5, "PBEsol": 9.0, "LDA": 9.9}], "agreement": {"margin": 0.15, "all methods": {"on_each_member's_sign": {"agree": 3, "disagree": 0}, "on_each_pair's_order": {"agree": 3, "disagree": 0}}, "r²SCAN against r²SCAN+rVV10": {"on_each_member's_sign": {"agree": 3, "disagree": 0}, "on_each_pair's_order": {"agree": 3, "disagree": 0}, "mean_difference": -0.533, "mean_absolute_difference_as_percent_of_the_mean_size": 7.7, "mean_absolute_difference_in_changes_between_members_as_percent_of_their_mean_size": 10.0}, "PBEsol against r²SCAN+rVV10": {"on_each_member's_sign": {"agree": 3, "disagree": 0}, "on_each_pair's_order": {"agree": 3, "disagree": 0}, "mean_difference": 0.7, "mean_absolute_difference_as_percent_of_the_mean_size": 10.1, "mean_absolute_difference_in_changes_between_members_as_percent_of_their_mean_size": 10.0}, "LDA against r²SCAN+rVV10": {"on_each_member's_sign": {"agree": 3, "disagree": 0}, "on_each_pair's_order": {"agree": 3, "disagree": 0}, "mean_difference": 1.37, "mean_absolute_difference_as_percent_of_the_mean_size": 19.7, "mean_absolute_difference_in_changes_between_members_as_percent_of_their_mean_size": 26.7}}}, {"quantity": "the wurtzite phase's C33, in GPa", "methods_and_checks": ["DFT, for one domain at 0 K, from structures that the learned potential PET-MAD proposed. Each functional has its own relaxations. Against measurements, the stiffness of stress-free cells in r²SCAN+rVV10 had errors of −16 to +14% (19 values) in AlN and its alloys."], "members": [{"member": "n = 0 (Al48N48)", "r²SCAN+rVV10": 414.0, "r²SCAN": 413.0, "PBEsol": 383.0, "LDA": 401.0}, {"member": "n = 4 (Al40Mg4Ti4N48)", "r²SCAN+rVV10": 341.0, "r²SCAN": 341.0, "PBEsol": 313.0, "LDA": 326.0}, {"member": "n = 8 (Al32Mg8Ti8N48)", "r²SCAN+rVV10": 289.0, "r²SCAN": 290.0, "PBEsol": 265.0, "LDA": 274.0}], "agreement": {"margin": 1.5, "all methods": {"on_each_member's_sign": {"agree": 3, "disagree": 0}, "on_each_pair's_order": {"agree": 3, "disagree": 0}}, "r²SCAN against r²SCAN+rVV10": {"on_each_member's_sign": {"agree": 3, "disagree": 0}, "on_each_pair's_order": {"agree": 3, "disagree": 0}, "mean_difference": 0.0, "mean_absolute_difference_as_percent_of_the_mean_size": 0.2, "mean_absolute_difference_in_changes_between_members_as_percent_of_their_mean_size": 1.6}, "PBEsol against r²SCAN+rVV10": {"on_each_member's_sign": {"agree": 3, "disagree": 0}, "on_each_pair's_order": {"agree": 3, "disagree": 0}, "mean_difference": -27.7, "mean_absolute_difference_as_percent_of_the_mean_size": 8.0, "mean_absolute_difference_in_changes_between_members_as_percent_of_their_mean_size": 5.6}, "LDA against r²SCAN+rVV10": {"on_each_member's_sign": {"agree": 3, "disagree": 0}, "on_each_pair's_order": {"agree": 3, "disagree": 0}, "mean_difference": -14.3, "mean_absolute_difference_as_percent_of_the_mean_size": 4.1, "mean_absolute_difference_in_changes_between_members_as_percent_of_their_mean_size": 1.6}}}]}